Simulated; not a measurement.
{"property": "core-level binding energies and their shifts (XPS)", "surface": "hydroxylated β-Ga₂O₃(010), with 5.8 terminal OH and 5.8 bridging OH per nm²", "species": "What this step leaves on the surface.", "step": "First ligand exchange, on hydroxylated β-Ga₂O₃(010), with 5.8 terminal OH and 5.8 bridging OH per nm²: AlCl₃ monomer binds at O–H and loses Cl as HCl", "equation": "O–H* + AlCl₃ → O–AlCl₂* + HCl", "notation": "A star marks what is bound to the surface. AlCl₃ arrives as a monomer. Such compounds can form dimers or chains, and the energies leave out what it takes to part those.", "molecules": ["AlCl₃, aluminium trichloride", "HCl, hydrogen chloride"], "structure_from": "r²SCAN+rVV10 in our DFT code relaxed it, after a search with a learned potential. In that functional the step's energy is -2.47 eV, where a negative one is downhill. That doesn't show that the step occurs, and the product may have lower forms.", "series": ["Core levels after a step on several surfaces: AlCl₃ monomer binds at X–H and loses Cl as HCl, changing the surface", "Core levels after a step on hydroxylated β-Ga₂O₃(010), with 5.8 terminal OH and 5.8 bridging OH per nm²: MCl₃ binds at O–H and loses Cl as HCl, changing the central atom M", "Core levels after a step on hydroxylated β-Ga₂O₃(010), with 5.8 terminal OH and 5.8 bridging OH per nm²: AlL₃ binds at O–H and loses L as HL, changing the ligand L"], "slab": "The slab was cut from the bulk crystal, with 6 planes, of which the lowest 2 are held. Water was split on it, at places that were sought with the learned potential PET-MAD and ranked in r²SCAN+rVV10. Its back has the same ending, which is held too. Here its cell has 88 O, 48 Ga, 31 H, Al and 2 Cl in all, on 1.37 nm², which makes 0.73 of the added species per nm². The clean face is metastable, as a rearranged form of a slab of 168 atoms lies about 0.9 eV lower in r²SCAN+rVV10.", "definition": "A binding energy is the energy that takes one electron out of that atom's core shell, with the other electrons relaxed and the nuclei held, as in the main line of an X-ray photoelectron spectrum (XPS). It counts from the clean face's vacuum level, with the substrate's own lines held where they are on the clean face, as spectra are aligned in practice. A measured spectrum counts from the sample's Fermi level, and so lies several eV lower, so it's the distances between the lines here, the substrate's included, that compare with one. A shift is this line less the other, so that a positive one is a higher binding energy. Its initial-state part is the change in the depth of the shell's Kohn–Sham level without a hole, and its final-state part is the rest, which is negative where the hole is better screened. Satellites, multiplets and vibrations are left out.", "method": "Plane-wave PAW DFT in VASP 6.6.1, in r²SCAN, HSE06 and PBEsol, all on that one structure, with a cutoff of 450 eV, real-space projectors, Gaussian smearing of 0.05 eV, the Γ point, and the Coulomb kernel cut off across the vacuum. The PAW files are O, Ga_d, H, Al_GW and Cl_GW. Each energy is the difference of two self-consistent total energies, with and without the hole (ΔSCF). The hole is spherical and has no spin, and the rest of the core is frozen. The runs have no spin. The electron leaves the slab. Our own classical correction turns the thin slab, with a hole in every cell, into a thick solid with one hole. It treats the hole as a charge in a layered dielectric (after Komsa and Pasquarello, Phys. Rev. Lett. 110, 095505, 2013), whose permittivity is the slab's own answer to a field in r²SCAN. With a hole the bands' fillings are held, with few or no empty bands, so VASP's warnings of too few bands and of their order are expected. The energy is minimised until a step gains under 3 meV, or for at most 16 steps (twice, if those still gain over 30), in PBEsol from the ground state's orbitals, and then in each other functional from the last one's. That aims at the state which grows out of the ground state, though where the hole pulls an empty level down, electrons can drift into it. Charges are Bader's, from critic2, and count the hole's own. They're only a rough guide to a shift, since a hole makes its atom's basin swell, and the border between two atoms of one element moves easily. So a species' gain of Bader electrons overstates what the hole draws from the slab, most of all where its atom is bonded to the surface. A bond here is a distance within about 0.4 Å of the sum of two covalent radii. For H that is 0.3 Å, so a line's fragment may be named without an H that bridges to the surface.", "scale": "The calculation gives only differences, so each functional is made to match one measured line of each element, which no shift depends on: Al 2p3/2 at 72.7 eV from the Fermi level in aluminium (as given by Preobrajenski et al., 2021), with HSE06 made to match r²SCAN on AlCl3 gas instead; Cl 2p3/2 at 207.39 eV in HCl gas (as given by Beach, 1985); O 1s at 539.9 eV in H2O gas (as given by Ozaki et al., 2016); Ga 2p3/2 at 1116.4 eV from the Fermi level in gallium (as given by the X-Ray Data Booklet), with HSE06 made to match r²SCAN on GaMe3 gas instead. ", "known_errors": "Our lab check was on OH, water and small molecules on oxides, half of them on TiO₂. r²SCAN missed 14 measured shifts between two lines of one element in one sample by 0.30 eV on average, or 11% of their mean size (HSE06 by 0.31 eV and PBEsol by 0.29 eV), and by 1.1 at most, and had the right sign in 14 of the 14 of 0.2 eV or more. It missed 4 distances between lines of unlike elements by 0.34 eV on average, or 0.16% (HSE06 by 0.26 eV and PBEsol by 0.53 eV), and by 0.5 at most. That met our own marks. It had no case like this one, with such a species on this sort of substrate, so these values' errors may be larger. The scale of Al and Ga is set in a metallic crystal, and carries over to other materials less well. On such scales r²SCAN's binding energies of gases were off from measurements by -0.1 to +0.1 eV for Sn, -1.2 to -0.3 eV for Ti, -1.1 to -0.3 eV for Cr, +0.3 to +0.4 eV for Fe and +0.2 to +0.9 eV for Co (at most 0.3%), and no other element was tested. A distance between such a line and another element's has that error too, and shifts between like compounds should be surer. On the molecules by which we chose the PAW files, r²SCAN's shifts differed on average from those of all-electron PySCF, whose whole core relaxes, by 0.15 eV for Al (6%; 6 molecules; 0.09 eV in the final-state part alone), 0.09 eV for Cl (3%; 7 molecules; 0.03 eV in the final-state part alone), 0.03 eV for O (2%; 8 molecules; 0.05 eV in the final-state part alone) and 0.04 eV for Ga (2%; 4 molecules; 0.29 eV in the final-state part alone). In tests on a few insulators and semiconductors, a line moved by 0.03 eV on average and 0.16 at most with the holes twice as far apart, at the same coverage (21 holes, in PBEsol); by 0.03 eV on average and 0.10 at most with a thicker slab (9 holes, in PBEsol); by 0.01 eV on average and 0.08 at most with a finer k-mesh (15 holes, in PBEsol); by 0.03 eV on average and 0.13 at most with a cutoff of 600 eV and exact projectors (9 holes, in r²SCAN). Between our thin slabs of one compound, the distance of the substrate's own lines from each other varies by up to about 0.4 eV (0.7 in SrTiO₃). No shift of a surface species from a free molecule was checked against measurements, and such a one also has the error of the face's vacuum level. The lines are for this coverage, and include the field of the species in the other cells. In three PBEsol tests outside metals, a quarter of the coverage moved a line by 0.14 to 0.37 eV, or 14 to 27% of the species' change to the vacuum level. A line also depends on its structure: bonds 0.02 Å shorter moved one molecule's Hf 4f by 0.22 eV.", "substrate": {"about": "Its own lines are of a hole on one atom near the clean slab's middle, which is only 6 Å under its outermost atoms, moved by their initial-state shifts to the mean of that element's atoms there.", "binding_energy_eV": {"Ga 2p3/2": {"r²SCAN": 1122.49, "HSE06": 1122.66, "PBEsol": 1122.23}, "O 1s": {"r²SCAN": 535.74, "HSE06": 535.76, "PBEsol": 535.77}}, "standard_deviation_of_those_atoms'_levels_in_r²SCAN_eV": {"Ga": 0.1, "O": 0.19}, "electronic_permittivity_in_the_slab's_middle_in_r²SCAN": 3.7, "change_of_the_vacuum_level_from_the_clean_face's_in_r²SCAN_eV": 0.73}, "lines": [{"line": "Al 2p3/2", "atom": "Al1", "which_is": "Al in AlCl2, bonded to 2 Cl, and to 3 O of the surface", "atoms_like_it_with_itself": 1, "bond_lengths_ang": {"Cl": [2.2, 2.3], "surface O": [1.82, 1.86, 1.86]}, "height_over_the_clean_face's_outermost_heavy_atom_ang": 0.0, "binding_energy_eV": {"r²SCAN": 79.83, "HSE06": 79.83, "PBEsol": 79.54}, "shifts": [{"from": "free AlCl3's Al bonded to 3 Cl", "eV": {"r²SCAN": -2.8, "HSE06": -2.81, "PBEsol": -2.87}, "initial-state_part_in_r²SCAN_eV": -1.71, "final-state_part_in_r²SCAN_eV": -1.09}], "in_r²SCAN": {"bader_charge_without_and_with_the_hole_e": [2.47, 2.79], "species'_gain_of_bader_electrons_with_the_hole": 0.36, "correction_for_the_hole's_images_already_included_eV": 2.58}}, {"line": "Cl 2p3/2", "atom": "Cl2", "which_is": "Cl in AlCl2, bonded to Al, and to Ga of the surface", "atoms_like_it_with_itself": 1, "bond_lengths_ang": {"Al": [2.3], "surface Ga": [2.55]}, "hydrogen_bonds": ["accepted from O, 2.43 Å from the H"], "height_over_the_clean_face's_outermost_heavy_atom_ang": 0.2, "binding_energy_eV": {"r²SCAN": 204.01, "HSE06": 204.01, "PBEsol": 203.98}, "shifts": [{"from": "free AlCl3's Cl bonded to Al", "eV": {"r²SCAN": -2.42, "HSE06": -2.42, "PBEsol": -2.46}, "initial-state_part_in_r²SCAN_eV": -0.89, "final-state_part_in_r²SCAN_eV": -1.53}], "in_r²SCAN": {"bader_charge_without_and_with_the_hole_e": [-0.76, -0.01], "species'_gain_of_bader_electrons_with_the_hole": 0.21, "correction_for_the_hole's_images_already_included_eV": 2.55}}, {"line": "Cl 2p3/2", "atom": "Cl3", "which_is": "Cl in AlCl2, bonded to Al", "atoms_like_it_with_itself": 1, "bond_lengths_ang": {"Al": [2.2]}, "height_over_the_clean_face's_outermost_heavy_atom_ang": 2.1, "binding_energy_eV": {"r²SCAN": 203.34, "HSE06": 203.35, "PBEsol": 203.38}, "shifts": [{"from": "free AlCl3's Cl bonded to Al", "eV": {"r²SCAN": -3.09, "HSE06": -3.08, "PBEsol": -3.07}, "initial-state_part_in_r²SCAN_eV": -2.07, "final-state_part_in_r²SCAN_eV": -1.02}], "in_r²SCAN": {"bader_charge_without_and_with_the_hole_e": [-0.82, 0.02], "species'_gain_of_bader_electrons_with_the_hole": 0.16, "correction_for_the_hole's_images_already_included_eV": 2.83}}, {"line": "O 1s", "atom": "O4", "which_is": "surface O bonded to H and Ga, and to Al of the species", "atoms_like_it_with_itself": 2, "bond_lengths_ang": {"H": [0.96], "Ga": [1.91], "species Al": [1.86]}, "height_over_the_clean_face's_outermost_heavy_atom_ang": -0.1, "binding_energy_eV": {"r²SCAN": 537.62, "HSE06": 537.62, "PBEsol": 537.56}, "shifts": [{"from": "the substrate's own line", "eV": {"r²SCAN": 1.88, "HSE06": 1.86, "PBEsol": 1.79}, "initial-state_part_in_r²SCAN_eV": 0.7, "final-state_part_in_r²SCAN_eV": 1.18}], "in_r²SCAN": {"bader_charge_without_and_with_the_hole_e": [-1.39, -0.86], "range_of_the_like_atoms'_initial-state_shifts_from_this_one_eV": [0.0, 0.1], "correction_for_the_hole's_images_already_included_eV": 2.54}}, {"line": "Ga 2p3/2", "atom": "Ga5", "which_is": "surface Ga bonded to 5 O, and to Cl of the species", "atoms_like_it_with_itself": 1, "bond_lengths_ang": {"O": [1.91, 1.92, 1.94, 1.96, 2.08], "species Cl": [2.55]}, "height_over_the_clean_face's_outermost_heavy_atom_ang": -1.8, "binding_energy_eV": {"r²SCAN": 1122.56, "HSE06": 1122.73, "PBEsol": 1122.3}, "shifts": [{"from": "the substrate's own line", "eV": {"r²SCAN": 0.07, "HSE06": 0.07, "PBEsol": 0.07}, "initial-state_part_in_r²SCAN_eV": -0.03, "final-state_part_in_r²SCAN_eV": 0.1}], "in_r²SCAN": {"bader_charge_without_and_with_the_hole_e": [1.96, 2.34], "correction_for_the_hole's_images_already_included_eV": 2.37}}, {"line": "O 1s", "atom": "O6", "which_is": "surface O bonded to 2 Ga, and to Al of the species", "atoms_like_it_with_itself": 1, "bond_lengths_ang": {"Ga": [1.81, 1.93], "species Al": [1.82]}, "height_over_the_clean_face's_outermost_heavy_atom_ang": -1.8, "binding_energy_eV": {"r²SCAN": 535.74, "HSE06": 535.74, "PBEsol": 535.79}, "shifts": [{"from": "the substrate's own line", "eV": {"r²SCAN": 0.0, "HSE06": -0.02, "PBEsol": 0.01}, "initial-state_part_in_r²SCAN_eV": -0.36, "final-state_part_in_r²SCAN_eV": 0.36}], "in_r²SCAN": {"bader_charge_without_and_with_the_hole_e": [-1.4, -0.82], "correction_for_the_hole's_images_already_included_eV": 2.36}}], "agreement_of_the_functionals": {"shifts_whose_sign_they_agree_on": 4, "shifts_whose_sign_they_disagree_on": 0, "other_shifts_within_0.1_eV_of_zero_in_one_or_more": 2, "their_mean_span": "0.04 eV, or 3% of the shifts' mean size"}, "clean_face's_top_atoms'_binding_energies_in_r²SCAN_eV": ["O bonded to H and Ga, 0.2 Å deep: 536.30", "O bonded to H and Ga, 0.6 Å deep: 536.90", "Ga bonded to 4 O, 1.6 Å deep: 1122.52", "O bonded to H and 2 Ga, 1.7 Å deep: 536.92", "Ga bonded to 5 O, 1.9 Å deep: 1122.60", "Ga bonded to 6 O, 3.2 Å deep: 1122.49", "O bonded to 3 Ga, 1.9 Å deep: 535.66", "O bonded to 4 Ga, 3.3 Å deep: 535.92", "Ga bonded to 4 O, 3.4 Å deep: 1122.70"], "structure": {"about": "In Å, with z along the outward normal. The atoms with lines are numbered, and the rest of the species and the slab's nearest atoms follow.", "cell_ang": [[11.595, 0.0, 0.0], [-2.913, 11.854, 0.0], [0.0, 0.0, 24.0]], "atoms": ["Al1 0.00 0.00 0.00", "Cl2 1.84 -1.36 0.24", "Cl3 -0.52 0.01 2.14", "O4 0.04 1.86 -0.05", "Ga5 3.42 -1.50 -1.76", "O6 0.25 0.34 -1.78", "H -0.09 2.45 0.70", "Ga 0.40 -0.67 -3.28", "O -1.25 -1.33 -0.35", "Ga 0.22 2.26 -1.90", "O 3.13 -3.39 -1.80", "O 4.94 -1.44 -0.59", "O 4.55 -1.48 -3.33", "O 3.19 0.45 -1.75", "O 1.97 -1.61 -3.25", "H -1.58 -1.72 0.46", "H 0.79 -3.20 -0.96", "H 4.70 -1.42 0.34", "H 3.70 0.95 -1.05", "H 5.76 -0.10 -1.08", "O -1.03 2.32 -3.32", "O -1.21 -1.52 -3.41", "O 1.63 2.41 -3.26", "O 0.40 4.14 -1.83", "H 6.04 -2.75 -1.22", "O -2.73 0.38 -1.75", "O 0.38 0.36 -4.81", "Ga 3.31 -1.48 -4.81", "Ga 1.78 -3.65 -3.17", "Ga -2.30 -1.53 -1.93"]}, "run_times": ["the ground state of a slab in VASP, in PBEsol and then r²SCAN and then HSE06, with its answer to a field (170 atoms): 3,787 s on 16 vCPUs (AMD EPYC).", "a core hole of a slab in VASP, in PBEsol and then r²SCAN and then HSE06, 6 runs (170 atoms): 2,545 to 3,734 s each on 16 vCPUs (AMD EPYC, Intel Xeon)."]}